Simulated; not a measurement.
{"material": "amorphous SiO₂/largely crystalline HfO₂ with an oxide layer of 75% Sn and 25% Mo", "family": "dipole layers between amorphous silica and largely crystalline hafnia", "design": {"dopant": "Sn", "codopant": "Mo", "share": 25}, "added_cations_1e14_per_cm2": {"Mo": 1.81, "Sn": 5.44}, "method": "Learned potentials made this structure. NEP89 quenched the two films, and PET-MAD relaxed them, and then, with every mass set to 25 u, melted the middle of the stack at 5000 K, held it at 3200 K for 4.5 ps, cooled it to 1400 K in 9 ps and then to 100 K, and relaxed it. r²SCAN at 500 eV (PAW, Γ point, dipole correction) then relaxed it for up to 12 steps, towards 0.12 eV/Å. Atoms tagged 0 stayed where the potentials put them, and those tagged 2 moved as one body. The undoped stacks' and crystalline oxides' values were calculated beforehand in the DFT code, with the same PAW files. A threshold shift is the vacuum step of a blank, which is the same stack with a layer of HfO₂, less this stack's.", "check_against_measurements": "This method missed its check: for six elements, differences between mean shifts were 0.32 V off, where 0.25 was allowed and predicting no change gives 0.44. That supports a large change's direction, and not its size. The other quantities are unchecked. No measured shift was compared for Mo. No measured shift was compared for Sn.", "limits": "There is no silicon channel, gate metal or fixed charge, and the layer was put at the interface by hand. The potentials have no explicit long-range electrostatics. PET-MAD's energies favour large dipoles more than r²SCAN's do, so it probably exaggerates differences between layers. The slab's free faces can set its gap. The melt's height is fixed by an assumed volume for each oxide, which the added thickness mostly repeats.", "note": "This is one small glass. Its step scatters from glass to glass by 0.6 to 1.2 V, depending on the layer, so only the mean of many is a prediction. A state's shares are as the DFT code divides it among the atoms, and another division would give other shares.", "zero_of_the_shifts": "The blank only adds HfO₂ to HfO₂, which should shift nothing, yet its vacuum step lies 0.26 ± 0.05 V from that of the stack with no layer, for an unknown cause. So the zero of these shifts is unsure by about that much, and those from the blank were mostly more negative than the measured ones. This layer's mean shift is negative from the blank and positive from the stack with no layer, so the calculation doesn't show which way it moves a threshold.", "threshold_shift_of_all_cells_V": {"mean": -0.128, "standard_error": 0.074, "cells": 120, "mean_from_the_stack_with_no_layer": 0.146}, "r2SCAN": {"vacuum_step_hafnia_less_silica_eV": -1.253, "slab_gap_eV": 2.11, "highest_filled_state_shares": {"Si": 0.0, "O": 0.96, "Hf": 0.04, "Mo": 0.0, "Sn": 0.0}, "lowest_empty_state_shares": {"Si": 0.01, "O": 0.4, "Hf": 0.01, "Mo": 0.56, "Sn": 0.02}, "threshold_shift_V": 0.005, "largest_force_left_eV_per_angstrom": 0.088, "dopants": {"Mo": {"effective_coordination_number": 3.94, "oxygen_bond_angstrom": 1.792, "share_of_its_oxygens_on_Si": 0.11, "share_of_its_oxygens_on_Hf": 0.56}, "Sn": {"effective_coordination_number": 5.02, "oxygen_bond_angstrom": 2.039, "share_of_its_oxygens_on_Si": 0.21, "share_of_its_oxygens_on_Hf": 0.71}}, "Si_O_Si_bridges": 42, "oxygens_on_one_Si": 12, "O_O_bonds": 0}, "structure_from_the_learned_potentials": {"cell_angstrom": [10.5, 10.5, 30.0], "elements": "Si O O O O O O Si O Si O O Si O Si Si O O O O O O O Si O Si Si Si O Si O O Si O Si O O O Si Si O O O O O O Si Si O O O O O O Si Si O O O O O Si Si O O O O Si O Si O Si Hf O O Hf O O Hf Hf Hf O O Hf O O Hf O O O O O O Hf Hf O O Hf O O O O O O O O Hf O O Hf O O Hf Hf O O Hf O O O O O O Hf O Hf O O O Hf O O O Hf Hf Hf Hf O O O O O Hf Hf O O O O O Mo Sn O Sn O O O Sn O Sn O O O Mo Sn O O Sn O O O", "tags": "11101010101011101001100101010110001111101001011000011100110100110100000121111222111222112121221211121112111222122122121122212111121221212121222211111111111111111111111111", "positions_angstrom": [[6.121, 6.922, 13.776], [3.281, 7.876, 12.395], [2.908, 7.141, 15.961], [4.388, 4.452, 6.301], [1.669, 0.163, 15.982], [7.135, 4.186, 6.234], [3.346, 10.23, 11.26], [8.097, 5.47, 6.61], [2.67, 5.347, 11.839], [2.338, 1.19, 6.046], [6.387, 1.355, 10.06], [5.652, 2.505, 7.679], [5.82, 7.403, 9.823], [7.124, 6.485, 10.08], [9.468, 8.604, 15.971], [0.326, 8.301, 8.671], [10.401, 9.035, 12.228], [5.387, 7.601, 8.279], [7.51, 8.94, 7.212], [5.341, 9.672, 12.78], [2.844, 9.851, 13.876], [2.685, 3.723, 8.014], [7.8, 0.941, 7.803], [0.281, 2.483, 11.016], [9.202, 10.196, 5.657], [6.662, 9.097, 12.034], [0.176, 9.542, 5.988], [1.12, 5.28, 12.38], [9.549, 5.746, 5.909], [2.925, 1.278, 11.407], [0.406, 7.903, 15.809], [5.148, 8.707, 6.017], [6.307, 1.23, 8.45], [0.181, 9.492, 7.603], [3.737, 9.404, 12.606], [4.941, 6.05, 13.071], [9.58, 8.14, 9.773], [4.56, 6.662, 10.512], [7.382, 5.087, 9.331], [5.132, 10.328, 6.274], [5.654, 8.008, 14.825], [1.743, 5.409, 6.074], [5.978, 4.854, 8.515], [0.482, 3.858, 11.862], [0.517, 6.892, 7.88], [3.282, 1.989, 9.987], [3.836, 6.445, 11.923], [0.481, 6.482, 6.306], [0.49, 7.967, 5.521], [2.345, 2.781, 5.588], [3.814, 0.568, 5.728], [6.232, 8.834, 10.499], [1.398, 8.398, 9.94], [9.344, 1.799, 11.182], [2.765, 4.144, 6.443], [6.256, 7.944, 6.948], [7.925, 3.948, 10.282], [4.709, 10.348, 19.64], [8.501, 5.274, 8.185], [6.152, 3.642, 12.24], [6.557, 0.323, 5.611], [7.849, 10.387, 6.542], [9.352, 9.867, 13.132], [10.069, 0.706, 13.75], [1.267, 0.123, 5.416], [0.827, 2.621, 9.501], [5.297, 0.058, 7.899], [2.272, 2.344, 8.759], [1.971, 1.234, 7.629], [5.749, 4.013, 7.125], [7.004, 6.656, 6.33], [0.176, 7.986, 11.011], [9.955, 2.202, 24.149], [7.682, 3.82, 20.871], [2.494, 0.548, 20.888], [8.152, 5.738, 20.262], [7.414, 0.321, 20.934], [3.557, 3.95, 24.575], [2.114, 7.449, 23.054], [4.705, 5.699, 24.141], [3.036, 9.152, 19.997], [6.897, 5.639, 14.503], [4.579, 9.78, 16.757], [9.953, 5.701, 24.157], [5.955, 5.7, 22.556], [5.997, 0.449, 24.523], [8.321, 1.929, 20.259], [6.05, 5.746, 19.829], [8.805, 7.452, 24.584], [3.443, 7.998, 18.336], [8.808, 0.458, 24.583], [1.956, 3.954, 20.803], [8.806, 3.95, 24.579], [4.704, 9.196, 24.147], [0.314, 0.711, 17.702], [0.704, 9.194, 22.572], [2.9, 4.608, 16.497], [5.896, 3.846, 19.085], [5.982, 6.94, 17.224], [0.748, 3.952, 24.522], [7.547, 7.584, 20.892], [1.866, 2.633, 15.109], [7.906, 4.825, 18.451], [3.232, 9.198, 22.76], [6.75, 9.533, 18.403], [0.319, 6.514, 11.65], [0.896, 5.954, 15.918], [8.484, 2.202, 22.76], [0.748, 0.451, 24.522], [7.37, 7.451, 23.05], [9.854, 1.927, 16.405], [3.556, 7.449, 24.574], [9.956, 9.2, 24.159], [4.416, 5.953, 20.877], [8.483, 9.203, 22.772], [3.229, 5.7, 22.758], [1.683, 0.943, 13.994], [0.711, 2.2, 22.566], [4.66, 3.79, 20.846], [1.774, 9.837, 18.456], [0.703, 5.704, 22.57], [3.235, 2.198, 22.765], [5.998, 3.956, 24.522], [3.194, 2.41, 20.413], [3.557, 0.447, 24.578], [6.34, 9.138, 20.333], [9.597, 9.782, 17.05], [10.026, 5.91, 20.144], [3.468, 5.424, 19.16], [7.371, 0.452, 23.055], [9.925, 1.413, 19.363], [8.482, 5.702, 22.769], [5.996, 7.446, 24.518], [7.622, 5.5, 16.614], [7.368, 3.952, 23.05], [5.467, 0.748, 17.919], [4.704, 2.199, 24.154], [6.976, 2.061, 18.771], [5.958, 2.206, 22.571], [8.907, 9.122, 14.511], [0.747, 7.452, 24.532], [5.958, 9.195, 22.565], [2.119, 3.949, 23.049], [2.12, 0.448, 23.051], [4.756, 3.536, 14.541], [1.261, 1.3, 11.663], [3.262, 1.8, 12.884], [1.876, 2.318, 17.966], [7.439, 2.139, 13.546], [6.314, 3.806, 14.025], [2.654, 9.021, 16.694], [4.391, 2.352, 18.803], [6.395, 8.776, 16.506], [2.29, 7.252, 20.841], [7.063, 7.646, 12.681], [1.086, 5.407, 13.973], [7.494, 2.361, 11.335], [1.146, 5.915, 17.879], [1.416, 5.698, 19.782], [6.907, 0.365, 16.16], [7.943, 10.093, 12.29], [5.438, 4.56, 17.309], [2.877, 2.822, 16.552], [4.095, 6.222, 17.384], [9.492, 5.403, 16.064], [4.324, 1.838, 16.402], [8.288, 1.581, 15.355], [7.352, 3.436, 15.632], [4.724, 7.948, 20.664], [8.189, 7.67, 16.43]]}, "structure_after_r2SCAN": {"cell_angstrom": [10.5, 10.5, 30.0], "elements": "Si O O O O O O Si O Si O O Si O Si Si O O O O O O O Si O Si Si Si O Si O O Si O Si O O O Si Si O O O O O O Si Si O O O O O O Si Si O O O O O Si Si O O O O Si O Si O Si Hf O O Hf O O Hf Hf Hf O O Hf O O Hf O O O O O O Hf Hf O O Hf O O O O O O O O Hf O O Hf O O Hf Hf O O Hf O O O O O O Hf O Hf O O O Hf O O O Hf Hf Hf Hf O O O O O Hf Hf O O O O O Mo Sn O Sn O O O Sn O Sn O O O Mo Sn O O Sn O O O", "tags": "11101010101011101001100101010110001111101001011000011100110100110100000121111222111222112121221211121112111222122122121122212111121221212121222211111111111111111111111111", "positions_angstrom": [[5.996, 6.893, 13.72], [3.206, 7.84, 12.333], [2.792, 7.126, 15.863], [4.388, 4.452, 6.301], [1.531, 0.164, 15.9], [7.135, 4.186, 6.234], [3.246, 10.209, 11.227], [8.097, 5.47, 6.61], [2.567, 5.326, 11.761], [2.338, 1.19, 6.046], [6.366, 1.346, 10.056], [5.652, 2.505, 7.679], [5.778, 7.395, 9.819], [7.106, 6.514, 10.069], [9.348, 8.581, 15.928], [0.326, 8.301, 8.671], [10.301, 9.032, 12.185], [5.387, 7.601, 8.279], [7.51, 8.94, 7.212], [5.217, 9.674, 12.772], [2.677, 9.787, 13.816], [2.685, 3.723, 8.014], [7.8, 0.941, 7.803], [0.214, 2.474, 10.96], [9.202, 10.196, 5.657], [6.533, 9.104, 12.019], [0.176, 9.542, 5.988], [1.023, 5.26, 12.317], [9.549, 5.746, 5.909], [2.86, 1.262, 11.394], [0.301, 7.897, 15.808], [5.148, 8.707, 6.017], [6.307, 1.23, 8.45], [0.181, 9.492, 7.603], [3.619, 9.374, 12.57], [4.829, 5.993, 13.026], [9.545, 8.138, 9.727], [4.523, 6.617, 10.479], [7.376, 5.11, 9.332], [5.132, 10.328, 6.274], [5.518, 7.971, 14.767], [1.743, 5.409, 6.074], [5.978, 4.854, 8.515], [0.371, 3.847, 11.814], [0.517, 6.892, 7.88], [3.258, 1.994, 10.0], [3.746, 6.404, 11.86], [0.481, 6.482, 6.306], [0.49, 7.967, 5.521], [2.345, 2.781, 5.588], [3.814, 0.568, 5.728], [6.116, 8.845, 10.486], [1.362, 8.387, 9.962], [9.281, 1.781, 11.091], [2.765, 4.144, 6.443], [6.256, 7.944, 6.948], [7.893, 3.999, 10.334], [4.545, 10.336, 19.524], [8.501, 5.274, 8.185], [6.0, 3.567, 12.182], [6.557, 0.323, 5.611], [7.849, 10.387, 6.542], [9.238, 9.834, 13.092], [9.93, 0.682, 13.708], [1.267, 0.123, 5.416], [0.814, 2.622, 9.47], [5.297, 0.058, 7.899], [2.272, 2.344, 8.759], [1.971, 1.234, 7.629], [5.749, 4.013, 7.125], [7.004, 6.656, 6.33], [0.103, 7.976, 10.986], [9.776, 2.199, 24.031], [7.506, 3.812, 20.758], [2.336, 0.543, 20.777], [7.991, 5.736, 20.172], [7.244, 0.321, 20.819], [3.379, 3.948, 24.458], [1.936, 7.447, 22.936], [4.527, 5.696, 24.024], [2.875, 9.149, 19.908], [6.803, 5.625, 14.423], [4.432, 9.765, 16.656], [9.775, 5.698, 24.04], [5.776, 5.697, 22.439], [5.818, 0.446, 24.405], [8.156, 1.924, 20.157], [5.891, 5.74, 19.719], [8.627, 7.45, 24.466], [3.262, 7.984, 18.242], [8.63, 0.455, 24.466], [1.784, 3.939, 20.684], [8.628, 3.947, 24.461], [4.525, 9.194, 24.03], [0.168, 0.715, 17.637], [0.526, 9.192, 22.454], [2.765, 4.597, 16.405], [5.742, 3.841, 18.982], [5.842, 6.956, 17.162], [0.57, 3.95, 24.404], [7.376, 7.585, 20.774], [1.685, 2.637, 15.013], [7.765, 4.822, 18.358], [3.054, 9.195, 22.642], [6.605, 9.553, 18.297], [0.221, 6.502, 11.612], [0.759, 5.93, 15.844], [8.306, 2.2, 22.642], [0.57, 0.449, 24.404], [7.192, 7.449, 22.932], [9.72, 1.944, 16.334], [3.378, 7.447, 24.456], [9.777, 9.198, 24.041], [4.261, 5.947, 20.768], [8.305, 9.201, 22.655], [3.05, 5.697, 22.641], [1.557, 0.914, 13.932], [0.533, 2.198, 22.448], [4.499, 3.802, 20.749], [1.629, 9.844, 18.355], [0.524, 5.702, 22.452], [3.057, 2.196, 22.647], [5.819, 3.954, 24.404], [3.053, 2.411, 20.324], [3.379, 0.445, 24.46], [6.176, 9.139, 20.224], [9.452, 9.791, 16.971], [9.864, 5.915, 20.038], [3.31, 5.416, 19.056], [7.193, 0.45, 22.938], [9.762, 1.392, 19.28], [8.304, 5.7, 22.651], [5.818, 7.443, 24.4], [7.487, 5.518, 16.542], [7.19, 3.95, 22.932], [5.306, 0.752, 17.814], [4.525, 2.197, 24.037], [6.826, 2.057, 18.658], [5.779, 2.203, 22.454], [8.816, 9.037, 14.442], [0.569, 7.449, 24.414], [5.779, 9.193, 22.447], [1.941, 3.946, 22.932], [1.942, 0.446, 22.933], [4.635, 3.542, 14.494], [1.193, 1.305, 11.638], [3.191, 1.747, 12.886], [1.71, 2.321, 17.858], [7.389, 2.185, 13.464], [6.182, 3.812, 13.953], [2.505, 9.006, 16.598], [4.241, 2.343, 18.712], [6.262, 8.781, 16.424], [2.104, 7.251, 20.726], [6.922, 7.635, 12.63], [0.989, 5.384, 13.906], [7.449, 2.376, 11.319], [0.978, 5.861, 17.796], [1.252, 5.683, 19.692], [6.768, 0.362, 16.032], [7.825, 10.077, 12.272], [5.307, 4.577, 17.208], [2.706, 2.817, 16.445], [3.96, 6.224, 17.299], [9.355, 5.403, 15.961], [4.146, 1.818, 16.304], [8.168, 1.583, 15.28], [7.209, 3.412, 15.55], [4.555, 7.946, 20.553], [8.063, 7.66, 16.389]]}, "run_times": ["melt and quench of 2 cells with the learned potential PET-MAD, 64 runs (170 atoms): 3,435 to 5,877 s each on 4 vCPUs (AMD EPYC, Intel Xeon).", "r²SCAN relaxation, 128 runs (170 atoms): 149 to 1,060 s each on 16 vCPUs (AMD EPYC, Intel Xeon).", "HSE06 single point, 3 runs (170 atoms): 478 to 799 s each on 16 vCPUs (AMD EPYC, Intel Xeon)."]}